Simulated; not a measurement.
{"step": "N2O* → N2* + O*", "covered_by": "hfac*, 2 in the cell, or 1.3 a nm²", "abbreviations": {"hfac": "hexafluoroacetylacetonate, C5HO2F6"}, "face": "Ru(0001)", "about": "Part of a network of reactions for the thermal atomic layer deposition of Ru on itself. The slab was cut from the crystal at rev-vdW-DF2's lattice (a = 2.711, c = 4.276 Å), and is 6.4 Å thick, with its lowest 50% of atoms held. In rev-vdW-DF2's tests of this slab with Cl, CO and an adatom, a finer k-mesh than the energies' moved an energy of adsorption by up to 0.01 eV (0.5%), a wider cell (where the site was the same) by 0.01 eV (0.6%), and more held layers by 0.07 eV (3.3%), where the percentages are of those energies' mean size.", "method": "Plane-wave PAW DFT in our DFT code. rev-vdW-DF2 made the structures and vibrations, from starts that learned potentials proposed, and r²SCAN+rVV10, optB88-vdW and RPBE are single points on those structures. optB88-vdW is close kin to rev-vdW-DF2, so their agreement shows little. RPBE has no dispersion, so it binds large fragments too weakly, to the slab and to each other. A star marks what is adsorbed. Energies are electronic, with no zero-point energy unless they say so. PET-MAD ran with D3 dispersion. The slab is Ru100, with its lowest 50 atoms held, in a cell of 1.59 nm² by 25 Å, with a dipole correction. Its k-mesh is 2×2 shifted for structures and 3×3 shifted for energies, which are extrapolated from a Gaussian smearing of 0.2 eV. Each energy had a search for lower electronic states. rev-vdW-DF2's also tested for a magnet, and the other methods have spin only where it found one. In a bond or a structure the slab's atoms are marked (s) and the layer's (l), and z is from the slab's highest atom under the layer alone. Atoms count as bonded within 1.22 times the sum of their covalent radii plus 0.1 Å, and hollows of different stacking aren't told apart. Wavenumbers are with the slab held still, so by the reduced mass the stretch of a bond to one of its atoms is too low, by up to about half where that atom is much the lighter. The layer is held still too, so the stretch of a heavy atom's bond to one of its light atoms can be several times too low. The layer's copies are spectators, and whatever the equation names is added to them. Every structure has that same count, which stay whole on the slab but are arranged anew, and its energy is taken against the layer alone, as its own search arranged it, which needn't be the lowest way. What is added can squeeze the spectators into the rest of a small cell, which can cost more than on a wide face at this coverage. Only a metal atom that is added, bare or in a complex, may bond to spectators, and not if one of its ligands is their like. Any other bond to one counts as another species, and so as another step. Whether such a layer would form, or last at a process's temperature, isn't tested here. Each reactant and product is at its lowest found, in a cell of its own with the whole layer. But N2O* was sought by landing the free molecule, so a lower form may lie behind a barrier. A path may pass through such a form, and the values still count from the given one.", "the_layer_alone_in_rev-vdW-DF2": {"copies_by_their_bonds": {"C to 1 Ru (×2); C to 2 Ru; O to 2 Ru (×2)": 2}}, "search": "The learned potential PET-MAD began 18 scans and 40 guesses with the bonds half made, tried tops in 112 further arrangements of the spectators, and refined the lowest. DFT tried 4 of its lowest paths, and a lower one may exist. Moves between sites, of the spectators too, are taken to be faster than the step.", "known_errors": ["Against 15 barriers of small molecules on Ru, Rh, Ir and NiAl, derived from measurements (three are those of functionals that match molecular beams, one of them RPBE), the mean absolute error was 0.41 eV (46% of the mean size) in rev-vdW-DF2, 0.50 (55%) in r²SCAN+rVV10, 0.35 (39%) in optB88-vdW and 0.16 (18%) in RPBE. On average rev-vdW-DF2 put the 7 from the gas 0.56 eV (77%) too low, the 5 splittings on the surface 0.29 eV (31%) too low and the 3 recombinations 0.28 eV (22%) too high. In rev-vdW-DF2, 29 differences between them of over 0.2 eV (0.87 on average) were 58% off, and 86% had the right sign. So rev-vdW-DF2 missed our pass mark (0.2 eV and 25%, with differences under 50% off and 85% right in sign). RPBE met it. Trends between faces are barely tested. No measured case had a halogen, a precursor or a large ligand, or was on Mo or a silicide.", "That check is of clean faces. Among spectators only two values were checked, water's binding among O on Ru and CO's barrier to burning among O on Rh (with 0.44 of a layer, against the measured 0.5), and the mean absolute error was 0.18 eV (20% of the mean size) in rev-vdW-DF2, 0.33 (37%) in r²SCAN+rVV10, 0.18 (21%) in optB88-vdW and 0.27 (30%) in RPBE. These are too few for a pass.", "A lower arrangement may exist. A fragment that is no step's reactant has seldom had such a start.", "Of 161 random states and tops on covered faces, a search twice as long from another seed found one lower by over 0.1 eV for 29 (18%), by 1.12 eV at most, and only a higher one for 25. It found one for 1 of the 2 that had none.", "In 14 random cases with no spin in the narrower cells, VASP's r²SCAN+rVV10 gave the saddles' heights over their two ends within 0.008 eV of this program's on average (1.0% of their mean size), and 0.04 eV at worst."], "outcome": "The top is a saddle that was converged on DFT's forces, with a negative curvature along its mode. DFT relaxations from its two sides gave the structures before and after it. Those could stop at 0.05 eV/Å, so either may be a shelf and no true minimum.", "top_above_the_reactants_eV": {"covered": {"rev-vdW-DF2": 0.11, "r²SCAN+rVV10": 0.13, "optB88-vdW": 0.08, "RPBE": 0.21, "range": "0.13 eV, 98% of their mean size (0.05 eV without RPBE)"}, "clean": {"rev-vdW-DF2": 0.04, "r²SCAN+rVV10": 0.02, "optB88-vdW": 0.04, "RPBE": 0.08}}, "top_above_the_free_molecule_eV": {"covered": {"rev-vdW-DF2": -1.09, "r²SCAN+rVV10": -1.29, "optB88-vdW": -1.1, "RPBE": 0.1, "range": "1.39 eV, 155% of their mean size (0.20 eV without RPBE)", "signs": "differ, but only by RPBE's"}, "clean": {"rev-vdW-DF2": -1.21, "r²SCAN+rVV10": -1.44, "optB88-vdW": -1.17, "RPBE": -0.12}}, "top_above_the_products_eV": {"covered": {"rev-vdW-DF2": 3.11, "r²SCAN+rVV10": 3.3, "optB88-vdW": 3.21, "RPBE": 3.33, "range": "0.22 eV, 7% of their mean size (0.19 eV without RPBE)"}, "clean": {"rev-vdW-DF2": 2.87, "r²SCAN+rVV10": 3.02, "optB88-vdW": 2.99, "RPBE": 3.12}}, "reaction_energy_eV": {"covered": {"rev-vdW-DF2": -3.0, "r²SCAN+rVV10": -3.18, "optB88-vdW": -3.13, "RPBE": -3.12, "range": "0.18 eV, 6% of their mean size (0.18 eV without RPBE)", "signs": "agree"}, "clean": {"rev-vdW-DF2": -2.83, "r²SCAN+rVV10": -2.99, "optB88-vdW": -2.95, "RPBE": -3.04}}, "rise_of_the_top_from_the_clean_face_eV": {"rev-vdW-DF2": 0.12, "r²SCAN+rVV10": 0.15, "optB88-vdW": 0.07, "RPBE": 0.23, "range": "0.16 eV, 112% of their mean size (0.08 eV without RPBE)", "signs": "agree"}, "entrance": "PET-MAD pressed the molecule through the layer onto the slab and lifted it off in several ways, and DFT relaxed only the highest point of the lowest one or two, with the height of its centre held and springs that keep its bonds from stretching far, which can raise it. A point whose layer then moved by over 0.8 Å is passed over, so the easiest way in may be lower. It lay 5.8 Å from the slab, and at -0.13 eV against the free molecule in rev-vdW-DF2. So no clear barrier over the gas was seen, but the potential may hide one further in.", "rates": {"about": "By transition-state theory, at kT/h over the highest in free energy of the top and the two sides, with no tunnelling, diffusion or count of equivalent paths. Where two fragments meet, a constant is per site, and is to be multiplied by both coverages. The adsorbate's atoms vibrate harmonically on a rigid slab, with imaginary modes and those under 50 cm⁻¹ raised to that, which understates the entropy of what is loosely bound. They leave out the layer's own vibrations and the entropy of its arrangements.", "°C": [200, 300, 400], "forward": {"rev-vdW-DF2_zero_point_change_to_the_top_eV": 0.0, "rev-vdW-DF2_prefactor_over_the_top_at_300_°C_per_s": "3.1e+12", "log10_rate_constant_per_s": {"rev-vdW-DF2": [11.3, 11.6, 11.7], "r²SCAN+rVV10": [11.2, 11.4, 11.6], "optB88-vdW": [11.7, 11.9, 12.0], "RPBE": [10.3, 10.7, 11.0], "range": [1.4, 1.2, 1.0], "range_without_RPBE": [0.5, 0.5, 0.4]}}, "backward": {"rev-vdW-DF2_zero_point_change_to_the_top_eV": -0.04, "rev-vdW-DF2_prefactor_over_the_top_at_300_°C_per_s": "6.9e+11", "log10_rate_constant_per_s": {"rev-vdW-DF2": [-20.9, -15.2, -11.2], "r²SCAN+rVV10": [-22.9, -16.9, -12.6], "optB88-vdW": [-21.9, -16.0, -11.9], "RPBE": [-23.2, -17.1, -12.8], "range": [2.3, 1.9, 1.6], "range_without_RPBE": [2.0, 1.7, 1.4]}}, "from_the_gas": {"about": "Of an ideal gas that is trapped at every collision, and then either leaves or takes this step, on 15 sites a nm². It assumes a free way to where the path begins, which may be a ready hole in the layer, so the real chance may be orders of magnitude lower.", "collisions_per_site_and_s_at_10_Pa": [12000.0, 11000.0, 10000.0], "log10_chance_per_collision_if_the_way_in_is_free": {"rev-vdW-DF2": [0.0, 0.0, 0.0], "r²SCAN+rVV10": [0.0, 0.0, 0.0], "optB88-vdW": [0.0, 0.0, 0.0], "RPBE": [-5.2, -5.0, -4.8], "range": [5.2, 5.0, 4.8], "range_without_RPBE": [0.0, 0.0, 0.0]}}}, "in_rev-vdW-DF2": {"apart": {"N2O*": "N to 3 Ru; N to 1 Ru; O to 1 Ru", "N2*": "N to 1 Ru", "O*": "O to 3 Ru"}, "along_the_path": {"before": {"eV_against_the_top_on_the_structures_mesh": -0.06, "parting_N2–O3_Å": 1.37, "bonded": "N to 3 Ru; N to 1 Ru; O to 1 Ru"}, "top": {"eV_against_the_top_on_the_structures_mesh": 0.0, "parting_N2–O3_Å": 1.45, "bonded": "N to 3 Ru; N to 1 Ru; O to 1 Ru"}, "after": {"eV_against_the_top_on_the_structures_mesh": -2.08, "parting_N2–O3_Å": 3.16, "bonded": "N to 3 Ru; N to 1 Ru; O to 3 Ru"}}, "at_the_top": {"bonds_to_the_slab_Å": {"N1–Ru(s)": [2.02, 2.03, 2.09], "N2–Ru(s)": [2.15], "O3–Ru(s)": [2.06]}, "own_bonds_Å": {"N1–N2": 1.34, "N2–O3": 1.45}, "bader_charge_e": -1.2, "bader_charges_e": {"N1": -0.61, "N2": -0.0, "O3": -0.59}, "work_function_eV": {"the_layer_alone": 5.59, "with_it": 5.73}, "wavenumbers_cm-1": "56i 219 308 339 422 432 574 690 982", "to_the_nearest_spectators_Å": ["N2–F(l) 3.34", "O3–F(l) 3.63"], "structure_Å": "N1 0.00 0.00 1.15; N2 -0.49 1.02 1.87; O3 -1.93 0.88 1.76; Ru(s) -1.42 -0.81 -0.03; Ru(s) 1.49 -0.72 -0.02; Ru(s) 0.08 1.67 -0.11; Ru(s) -2.61 1.63 -0.03; F(l) 1.43 3.71 2.41; F(l) -3.47 4.11 2.41"}}, "notes": ["Some of the clean face's values are from a cell of another width."], "doubts": ["Some of these results are doubtful; see the notes after them."], "notes_on_the_results": {"doubts": ["In rev-vdW-DF2 2 of 5 starts of N2O* on the clean face didn't stay as they were. The lowest of those became N2* + O*, 2.79 eV below the given state, which may be short-lived."]}, "run_times": ["a search for a fragment's layers with the learned potential PET-MAD (212 atoms): 6,185 s on 16 vCPUs (AMD EPYC).", "anneals by molecular dynamics, and relaxations with a learned potential, and not DFT (128 atoms): 89 s on one shared H100.", "relaxations with a learned potential, and not DFT (128 atoms): 2 s on one shared H100.", "rev-vdW-DF2 relaxation of a slab in our DFT code, 4 runs (128 atoms): 179 to 399 s each on 16 vCPUs (AMD EPYC, Intel Xeon).", "a run of our DFT code that needed more memory (128 atoms): 363 s on 16 vCPUs (AMD EPYC).", "rev-vdW-DF2 single point on a slab in our DFT code, with a search for lower electronic states (128 atoms): 447 s on 32 vCPUs (AMD EPYC).", "a search for a fragment's poses with the learned potential PET-MAD (103 atoms): 631 s on 16 vCPUs (AMD EPYC).", "a search for a step's saddles with the learned potential PET-MAD, 2 runs (103 to 131 atoms): 1,163 to 4,457 s each on 16 vCPUs (Intel Xeon).", "a search for a fragment's poses among spectators with the learned potential PET-MAD (131 atoms): 1,058 s on 16 vCPUs (Intel Xeon).", "rev-vdW-DF2 search for a saddle and its ends in our DFT code, with the learned potential PET-MAD choosing the steps (131 atoms): 2,630 s on 16 vCPUs (AMD EPYC).", "rev-vdW-DF2 single point on a slab in our DFT code, with a search for lower electronic states, 3 runs (128 to 131 atoms): 69 to 893 s each on 16 vCPUs (AMD EPYC).", "r²SCAN+rVV10 single point on a slab in our DFT code, with a search for lower electronic states, 2 runs (128 to 131 atoms): 468 to 574 s each on 16 vCPUs (AMD EPYC, Intel Xeon).", "optB88-vdW single point on a slab in our DFT code, with a search for lower electronic states, 2 runs (128 to 131 atoms): 141 to 407 s each on 16 vCPUs (AMD EPYC, Intel Xeon).", "RPBE single point on a slab in our DFT code, with a search for lower electronic states, 2 runs (128 to 131 atoms): 119 to 350 s each on 16 vCPUs (AMD EPYC, Intel Xeon).", "rev-vdW-DF2 force constants of an adsorbate by finite differences in our DFT code (131 atoms): 774 s on 16 vCPUs (Intel Xeon)."]}